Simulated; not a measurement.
{"material": "amorphous Ta₀.₇Si₀.₃O₂.₃₅ on monolayer MoS₂", "family": "amorphous insulators on monolayer channels", "design": {"channel": "MoS2", "host": "Ta", "guest": "Si", "share": 0.3, "nitrogen": 0}, "what": "one cell of amorphous Ta₀.₇Si₀.₃O₂.₃₅", "formula": "Ta22O73Si9", "method": "Quenched from the melt with the learned potential PET-MAD, which also gave the vibrations, and relaxed with its cell in r²SCAN (our DFT code). The gap with vibrations is from one snapshot, so its difference from the gap at rest is noisy. A gap is at Γ. It passes over one filled level for every 20 anions, and up to as many empty ones that are spread over fewer than ten atoms. The optical permittivity is from r²SCAN in VASP.", "check_against_measurements": {"summary": "This method failed its check, against 20 barriers for holes by photoemission on MoS₂ and WS₂ of one or more layers. A change of insulator was 1.31 eV off (root mean square), where 0.5 was allowed and predicting no change gives 1.28. The values were 1.0 eV off, and the worst, one each of TiO₂ and ZnO, 2.5 eV. Three changes of channel on silica were 0.95 eV off, against 0.57. Six conduction edges by internal photoemission were from 0.4 eV too low to 1.4 eV too high. These figures are from before hydrogen was tethered to the anions in the melt. The channel's gap, which the barrier for electrons subtracts, is unchecked, as are the density, the permittivity and the bonds.", "properties": {}}, "caveats": ["By our own rule, a cell is partly crystallised if its cations' strongest Bragg peak is over half a perfect crystal's. Glassy ones have 0.15 to 0.4 of it, and some lie between.", "The hybrid's gaps of these glasses can miss those of real films by about 2 eV either way. Silica's is 9.9 eV against a measured 8.9 (Afanas'ev and Stesmans, 2000)."], "quench_ps": 13.8, "partly_crystallised": false, "density_g_cm3": 5.328, "optical_permittivity_zz": 3.201, "gap_ev": {"r2scan": 4.211, "hse06": 5.312, "dielectric_dependent_pbe0": 6.682, "dielectric_dependent_pbe0_with_vibrations": 6.184}, "cations": {"Si": {"anions_around": 4.0, "median_bond_angstrom": 1.623}, "Ta": {"anions_around": 5.5, "median_bond_angstrom": 1.94}}, "largest_force_left_ev_angstrom": 0.025, "structure_from_learned_potential": {"lattice_angstrom": [[11.896, 0.0, 0.0], [0.0, 11.896, 0.0], [0.0, 0.0, 11.896]], "sites_fractional": [["O", 0.5261, 0.9084, 0.5609], ["Ta", 0.1882, 0.6227, 0.9978], ["Ta", 0.3134, 0.3102, 0.2544], ["Ta", 0.0551, 0.9756, 0.3667], ["O", 0.094, 0.0896, 0.2469], ["O", 0.9876, 0.1736, 0.6745], ["O", 0.1558, 0.2681, 0.5723], ["Ta", 0.4431, 0.7841, 0.6469], ["Si", 0.3171, 0.0419, 0.6516], ["O", 0.3573, 0.694, 0.5556], ["O", 0.1379, 0.6202, 0.1513], ["O", 0.5784, 0.7583, 0.3905], ["Ta", 0.6943, 0.2247, 0.8485], ["Ta", 0.2136, 0.3864, 0.6552], ["O", 0.6622, 0.0764, 0.9032], ["O", 0.308, 0.1793, 0.3407], ["O", 0.4681, 0.278, 0.2017], ["O", 0.9113, 0.2576, 0.1868], ["Ta", 0.1992, 0.2978, 0.9505], ["O", 0.3291, 0.6791, 0.9822], ["Ta", 0.757, 0.2326, 0.1077], ["Si", 0.9211, 0.7433, 0.4642], ["O", 0.2884, 0.4747, 0.5433], ["O", 0.5094, 0.9269, 0.8701], ["O", 0.1153, 0.5135, 0.6764], ["O", 0.7776, 0.1707, 0.7256], ["O", 0.4618, 0.0797, 0.0435], ["O", 0.0887, 0.027, 0.0359], ["O", 0.3599, 0.0869, 0.5299], ["Ta", 0.3959, 0.834, 0.929], ["O", 0.781, 0.637, 0.1478], ["O", 0.4759, 0.8515, 0.0602], ["Ta", 0.656, 0.6307, 0.4946], ["O", 0.5512, 0.2445, 0.7785], ["O", 0.8669, 0.3571, 0.6348], ["O", 0.7969, 0.3724, 0.358], ["O", 0.6078, 0.273, 0.0065], ["Ta", 0.0008, 0.6195, 0.7098], ["O", 0.7891, 0.7273, 0.4919], ["O", 0.8714, 0.5426, 0.7435], ["O", 0.3612, 0.3377, 0.6979], ["O", 0.4302, 0.985, 0.3463], ["Ta", 0.7975, 0.4946, 0.2454], ["O", 0.9568, 0.4766, 0.2363], ["O", 0.6894, 0.9822, 0.3785], ["O", 0.9565, 0.7667, 0.7591], ["Si", 0.3259, 0.056, 0.4018], ["O", 0.1642, 0.3405, 0.8018], ["O", 0.9889, 0.6718, 0.5628], ["Si", 0.7822, 0.4481, 0.6923], ["O", 0.3792, 0.2784, 0.9066], ["O", 0.7197, 0.3847, 0.7927], ["Ta", 0.0124, 0.1373, 0.1246], ["O", 0.5085, 0.559, 0.4547], ["O", 0.0788, 0.9443, 0.8442], ["O", 0.0854, 0.6428, 0.8631], ["O", 0.3789, 0.1184, 0.7446], ["O", 0.2025, 0.1421, 0.8958], ["O", 0.71, 0.5679, 0.3522], ["Ta", 0.4611, 0.2297, 0.0505], ["O", 0.215, 0.9803, 0.4004], ["O", 0.0714, 0.2569, 0.0305], ["O", 0.6647, 0.0868, 0.1175], ["O", 0.9042, 0.059, 0.3253], ["O", 0.353, 0.4433, 0.326], ["Ta", 0.8701, 0.2342, 0.3652], ["Ta", 0.1184, 0.6773, 0.2964], ["Ta", 0.5557, 0.9073, 0.411], ["Ta", 0.7655, 0.0108, 0.2373], ["O", 0.2699, 0.6766, 0.3512], ["O", 0.5807, 0.706, 0.6171], ["Si", 0.0948, 0.1448, 0.5972], ["O", 0.1035, 0.8358, 0.2865], ["O", 0.9624, 0.6811, 0.3498], ["Si", 0.1655, 0.0161, 0.9245], ["O", 0.1327, 0.7798, 0.007], ["Si", 0.8659, 0.2209, 0.637], ["O", 0.7126, 0.5159, 0.5952], ["O", 0.1828, 0.0655, 0.6612], ["O", 0.7298, 0.3897, 0.1483], ["Si", 0.0595, 0.4189, 0.3101], ["O", 0.8155, 0.2456, 0.9628], ["O", 0.862, 0.8745, 0.2127], ["Ta", 0.7824, 0.7887, 0.1056], ["O", 0.8325, 0.1846, 0.5105], ["O", 0.8658, 0.074, 0.1035], ["O", 0.2774, 0.9377, 0.9324], ["O", 0.6975, 0.8408, 0.9758], ["O", 0.4203, 0.7386, 0.7954], ["O", 0.1591, 0.3544, 0.24], ["Ta", 0.5976, 0.9635, 0.0058], ["O", 0.1177, 0.5243, 0.3726], ["O", 0.7403, 0.1781, 0.2748], ["O", 0.2965, 0.2753, 0.091], ["Ta", 0.3549, 0.5687, 0.4391], ["Ta", 0.0218, 0.8068, 0.8997], ["Si", 0.4182, 0.2429, 0.7767], ["O", 0.9042, 0.7984, 0.0002], ["O", 0.0517, 0.0897, 0.4832], ["O", 0.9674, 0.8719, 0.4591], ["O", 0.6632, 0.8917, 0.169], ["O", 0.2022, 0.4633, 0.9829], ["O", 0.008, 0.3166, 0.3855], ["O", 0.3392, 0.9107, 0.6707]]}, "structure_after_r2scan": {"lattice_angstrom": [[12.036, 0.098, -0.008], [0.098, 11.521, 0.257], [-0.008, 0.257, 12.148]], "sites_fractional": [["O", 0.5406, 0.9108, 0.5686], ["Ta", 0.1737, 0.6258, 0.0007], ["Ta", 0.317, 0.3217, 0.2554], ["Ta", 0.0735, 0.9798, 0.3668], ["O", 0.1141, 0.0957, 0.249], ["O", 0.9813, 0.1471, 0.6718], ["O", 0.1473, 0.2683, 0.589], ["Ta", 0.4618, 0.778, 0.6532], ["Si", 0.3178, 0.0396, 0.6574], ["O", 0.3732, 0.6874, 0.5676], ["O", 0.1545, 0.6216, 0.1603], ["O", 0.5724, 0.7628, 0.3938], ["Ta", 0.6909, 0.228, 0.8444], ["Ta", 0.2118, 0.3881, 0.6637], ["O", 0.6653, 0.0737, 0.9084], ["O", 0.3139, 0.1898, 0.3495], ["O", 0.4682, 0.2885, 0.1985], ["O", 0.9071, 0.2637, 0.1784], ["Ta", 0.1972, 0.2955, 0.9602], ["O", 0.3101, 0.6784, 0.9665], ["Ta", 0.7575, 0.2363, 0.102], ["Si", 0.9221, 0.7481, 0.4552], ["O", 0.2864, 0.468, 0.5394], ["O", 0.4917, 0.9519, 0.8779], ["O", 0.128, 0.5288, 0.6798], ["O", 0.7717, 0.1651, 0.7253], ["O", 0.4591, 0.0803, 0.0566], ["O", 0.0786, 0.0185, 0.0498], ["O", 0.3626, 0.0901, 0.5387], ["Ta", 0.3951, 0.8313, 0.9253], ["O", 0.7767, 0.6302, 0.1356], ["O", 0.4693, 0.835, 0.0541], ["Ta", 0.6612, 0.6291, 0.4852], ["O", 0.5452, 0.2407, 0.7819], ["O", 0.8739, 0.3456, 0.6332], ["O", 0.7984, 0.367, 0.3562], ["O", 0.6022, 0.2802, 0.9979], ["Ta", 0.0019, 0.6258, 0.7046], ["O", 0.79, 0.734, 0.4763], ["O", 0.8785, 0.5375, 0.7359], ["O", 0.3612, 0.3492, 0.7055], ["O", 0.443, 0.9988, 0.3588], ["Ta", 0.7961, 0.4908, 0.2428], ["O", 0.9551, 0.4805, 0.2341], ["O", 0.7038, 0.9742, 0.3718], ["O", 0.959, 0.7786, 0.7438], ["Si", 0.3343, 0.0626, 0.4124], ["O", 0.1675, 0.3395, 0.8089], ["O", 0.9843, 0.6714, 0.5572], ["Si", 0.7925, 0.4445, 0.6826], ["O", 0.3752, 0.2768, 0.9105], ["O", 0.7185, 0.3861, 0.7784], ["Ta", 0.0096, 0.133, 0.1384], ["O", 0.5169, 0.5516, 0.4603], ["O", 0.0697, 0.9544, 0.853], ["O", 0.0752, 0.6479, 0.8616], ["O", 0.3652, 0.123, 0.7488], ["O", 0.2007, 0.1366, 0.9134], ["O", 0.7114, 0.5721, 0.3434], ["Ta", 0.4614, 0.2368, 0.0532], ["O", 0.2296, 0.979, 0.4089], ["O", 0.0722, 0.2522, 0.0418], ["O", 0.6606, 0.0946, 0.1181], ["O", 0.923, 0.0599, 0.3017], ["O", 0.3556, 0.4533, 0.3271], ["Ta", 0.8712, 0.2222, 0.3636], ["Ta", 0.1241, 0.6751, 0.3003], ["Ta", 0.5674, 0.9154, 0.4203], ["Ta", 0.7641, 0.005, 0.2253], ["O", 0.2679, 0.6783, 0.3679], ["O", 0.5942, 0.6975, 0.6141], ["Si", 0.0929, 0.1371, 0.5992], ["O", 0.1134, 0.8418, 0.2882], ["O", 0.9676, 0.6872, 0.3456], ["Si", 0.1562, 0.0087, 0.9413], ["O", 0.1009, 0.777, 0.012], ["Si", 0.8631, 0.2053, 0.6352], ["O", 0.7287, 0.5118, 0.5805], ["O", 0.183, 0.0507, 0.6585], ["O", 0.723, 0.3919, 0.1478], ["Si", 0.0581, 0.4166, 0.3054], ["O", 0.8068, 0.2529, 0.956], ["O", 0.8564, 0.867, 0.1949], ["Ta", 0.7728, 0.7854, 0.0912], ["O", 0.8322, 0.1733, 0.5093], ["O", 0.8597, 0.0784, 0.1008], ["O", 0.2641, 0.9221, 0.9432], ["O", 0.675, 0.835, 0.9722], ["O", 0.4527, 0.7366, 0.8035], ["O", 0.1616, 0.3606, 0.2377], ["Ta", 0.5865, 0.9688, 0.0061], ["O", 0.1112, 0.5185, 0.3743], ["O", 0.7464, 0.1737, 0.2709], ["O", 0.2992, 0.2867, 0.093], ["Ta", 0.3627, 0.569, 0.4491], ["Ta", 0.0065, 0.8099, 0.8905], ["Si", 0.4131, 0.2449, 0.7836], ["O", 0.8808, 0.802, 0.9762], ["O", 0.0589, 0.0948, 0.4802], ["O", 0.9716, 0.8785, 0.4523], ["O", 0.6575, 0.8926, 0.1614], ["O", 0.1807, 0.4632, 0.9859], ["O", 0.0066, 0.3058, 0.375], ["O", 0.3527, 0.9058, 0.681]]}, "run_times": ["r²SCAN and HSE06 on the channel in our DFT code, 2 runs (3 to 12 atoms): 8 to 30 s each on 16 vCPUs (AMD EPYC, Intel Xeon).", "melt, quench and vibrations of the glass with PET-MAD, 6 runs (104 atoms): 1,249 to 1,874 s each on 4 vCPUs (AMD EPYC, Intel Xeon).", "r²SCAN relaxation of the glass in our DFT code, 6 runs (104 atoms): 142 to 403 s each on 16 vCPUs (AMD EPYC, Intel Xeon).", "levels of the glass in our DFT code, once with HSE06 and twice with dielectric-dependent PBE0, 6 runs (104 atoms): 232 to 567 s each on 16 vCPUs (AMD EPYC, Intel Xeon).", "melt and quench of the film with PET-MAD, 16 runs (126 atoms): 1,244 to 2,056 s each on 4 vCPUs (AMD EPYC, Intel Xeon).", "relaxation of the sheet on the film with PET-MAD and D3, 16 runs (162 atoms): 260 to 736 s each on 4 vCPUs (AMD EPYC, Intel Xeon).", "r²SCAN+rVV10 relaxation of the stack in our DFT code, 16 runs (162 atoms): 72 to 241 s each on 16 vCPUs (AMD EPYC, Intel Xeon)."]}